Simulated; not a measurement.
{"property": "capture of carriers at a defect's level", "host": "crystalline InGaZnO₄, with Ga and Zn ordered in rows", "formula": "InGaZnO4", "space_group": "P2/m", "defect": "Zn on a site of In", "symbol": "Zn_In", "level": "(+1/0)", "lies_on": "site 1 of In's 2 kinds (6 O at a mean 2.19 Å in the crystal)", "series": ["Capture at the levels of Zn_In in crystalline InGaZnO₄, with Ga and Zn ordered in rows", "Capture at the (+1/0) level of Zn_In in crystalline InGaZnO₄, with Ga and Zn ordered in rows, alone and with a neighbouring defect", "Capture at the (+1/0) level of defects on a site of In in crystalline InGaZnO₄, with Ga and Zn ordered in rows", "Capture at the (+1/0) level of Zn on a cation's site, in several hosts"], "method": "Every value is calculated by DFT, and not measured, in our plane-wave PAW DFT code. Each is under its method's name: the screened hybrid HSE06; DD-r²SCAN, which is r²SCAN with a share of 1/ε∞ = 0.247 of unscreened exact exchange; the middle-range hybrid HISS; or plain r²SCAN, whose gap is too narrow. The cell has 168 sites, on r²SCAN's lattice, with one mean-value k-point and smooth cutoffs centred on 510 eV (HSE06 and HISS) and 540 eV (DD-r²SCAN and r²SCAN). Each charge's start came from a search of many sites, shapes and spins in r²SCAN and HSE06. HSE06 relaxed those starts. To find two states that a downhill path joins, one charge's structure is then given the other charge and relaxed. Each method relaxed both states at those spins, and followed each along the line through the minima, with closed shells kept unpolarised. Lower electronic states were searched for at both minima's structures, and not at the other points. The points take a looser SCF tolerance than the default, which moved a test's energy by under 0.2 meV. Where the carrier leaves its orbital on the defect, the difference of the two curves is extended as a straight line. Levels have Kumagai and Oba's correction (Phys. Rev. B 89, 195205), and count from that method's own band edges. The ions beyond the cell are added, as a second vibration that a point charge displaces, to the relaxation energies, Huang–Rhys factors, light, barriers and cross-sections. Cross-sections follow Alkauskas, Yan and Van de Walle (Phys. Rev. B 90, 075202), on each method's anharmonic curves. All take HSE06's electron–phonon coupling with the bands within 26 meV of the edge, uncorrected for the cell's charge, and a point charge's Sommerfeld factor at HSE06's harmonic mean mass. That analysis is by our own code. There is no spin–orbit coupling, dispersion term, vibrational entropy or narrowing of the gap by vibrations.", "lab_check": {"result": "This kind missed most of the marks that were set before it was compared with measurements. Only its levels passed. The figures are HSE06's, mostly for Si, Ge and GaN, and no gate oxide or silicon nitride was checked.", "levels": "Passed in HSE06 and DD-r²SCAN, and missed in the other two. 55 of 57 were found, and missed by 0.13 eV on average (10% of the gap), and by up to 0.67. DD-r²SCAN's missed by 0.13, HISS's by 0.18 and r²SCAN's by 0.28. Differences within a host missed by 0.14 eV, which is 90% of their mean size, though those over 0.2 eV had the right sign in 93% of pairs. The only three in oxides (Ga₂O₃ and ZnO) were all about 0.4 eV too shallow (34 to 71% of their depth). HSE06's gaps of GaN and AlN are 8% too narrow, and the other hybrids' 5 to 16% too wide. Oxides' gaps may be further off.", "relaxation_energies": "Missed. 20 were too large by 0.17 eV on average (53% of the measured mean), as an offset and not a factor, and the other hybrids' were larger still. In GaN about 0.07 eV of that comes from how the measured ones are defined. Changes within a host were good to 28%, and those over 0.1 eV had the right sign in 96% of pairs. Ten phonon energies were 37% too low, largely as they leave out the ions beyond the cell.", "light": "Missed. All 16 energies were too low, by 0.45 eV on average (17%; DD-r²SCAN's missed by 12% and HISS's by 11%) and by up to 1.3 in ZnO, though changes over 0.2 eV within a host all had the right sign. Ten widths in GaN were within 11% on average, but their order was unreliable.", "cross_sections": "Missed badly. 30 of 44 got a value. The 16 that release under three times their relaxation energy were off by a median factor of 10, and by up to 10⁵. The other 14 were off by a median factor of about 6,000, and by up to 10¹⁰ or more, nearly all too low, as were all 7 at attractive centres.", "barriers": "Missed. The cross-sections' own had a value for only 11, which missed by 0.02 eV on average, or as much as their size. Of the 16 classical barriers on the curves, 8 were under 0.1 eV, and the rest were 0.12 to 2.3 eV. So a high barrier or a small cross-section here doesn't show that the real capture is slow."}, "known_error": "A random sample, of 69 levels of 25 defects, was repeated in HSE06 in a cell about twice as large, at one k-point. In gaps over 2 eV the levels moved by 0.3% of the gap on average, the relaxation energies by 1.5% of their mean and the barriers by 5% of theirs. In narrower gaps those were 1.3%, 7% and 27%, the last mostly in a few cases. Cross-sections typically moved under twofold, but at worst by over 10⁵ (in Ge). By the later, fuller set of those repeats, about one in nine distances between the minima, and one in seven Huang–Rhys factors, moved by 10% or more. Searching 26 crossings in all coordinates changed their barriers by about 20% of their mean, and lowered 5 by over 0.1 eV. In a small cell, VASP's HSE06 repeated 172 sums of the two relaxation energies to 0.3% of their mean in the wider gaps, and to 0.5% in the narrower. In one more it ended in another electronic state, and was 55% higher. A barrier that rests on an extended curve is rough. Searching 47 defects again, with three times the random moves, found a state that was over 0.1 eV lower at 5 of their 154 stable charges (3%), all in oxides.", "definitions": "Q is the mass-weighted distance along the straight line from the higher charge's minimum (x = 0) to the lower's (x = 1). A charge's relaxation energy is its energy at the other's structure above its own minimum. Its phonon energy is from the cell's curvature along Q about that minimum, and its Huang–Rhys factor counts the phonons in its relaxation. A barrier on the curves is the least classical energy at which the two states meet, with the carrier at its band's edge. Tunnelling or a crossing off the line can make a real activation energy far lower, and a repulsive centre's field adds to it. Marcus's is (released − λ)²/4λ, for the mean relaxation energy λ, where the two are within twofold. A capture is inverted if it releases more than the final charge's relaxation energy. Light's energies are vertical ones, between the level and that band's edge. They're given where they lie in the gap and both charges keep the carrier on the defect, and don't show that it glows. A width is at half height, for a Gaussian. It takes one vibration along the line for all those in the cell, and so is narrower than they would give wherever soft and stiff ones both take part. A cross-section is for direct capture by many phonons alone, into one final structure, and is the coefficient over √(3kT/m), with the density-of-states mass. It leaves out capture through excited or hydrogen-like states, other vibrations, Auger capture and light, so a real one can be far larger. The carrier is taken to be in its band, though many oxides trap holes by themselves. A host's atom between the sites, with an empty site beside it, has sometimes just swung aside by about 1 Å, with its bonds whole. A small v is a vacancy.", "notes_with_values_in_HSE06_unless_they_name_another_method": ["Some of these results are doubtful; see the notes after them."], "band_gap_eV": {"HSE06": 3.02, "DD-r²SCAN": 4.08, "HISS": 4.04, "r²SCAN": 1.79}, "level_above_valence_band_eV": {"HSE06": 0.14, "DD-r²SCAN": 0.68, "HISS": 0.69}, "distance_between_the_minima_u½Å": {"HSE06": 2.57, "DD-r²SCAN": 4.73, "HISS": 10.46}, "longest_move_of_an_atom_Å": {"HSE06": 0.11, "DD-r²SCAN": 0.38, "HISS": 1.09}, "part_of_each_relaxation_energy_from_ions_beyond_the_cell_eV": 0.26, "states": [{"charge": 1, "net_spin_μB": 2, "structure_in_HSE06": "One Zn lies on a 6-fold site of In, with 6 O at 2.04 to 2.24 Å.", "relaxation_is_a_rough_one_from_an_extended_curve_in": "HSE06, DD-r²SCAN and HISS", "relaxation_energy_eV": {"HSE06": 0.53, "DD-r²SCAN": 0.84, "HISS": 1.15}, "phonon_energy_meV": {"HSE06": 20, "DD-r²SCAN": 18, "HISS": 24}, "Huang_Rhys_factor": {"HSE06": 17.0, "DD-r²SCAN": 36.0, "HISS": 41.0}}, {"charge": 0, "net_spin_μB": 1, "structure_in_HSE06": "One Zn lies on a 6-fold site of In, with 6 O at 2.04 to 2.28 Å.", "relaxation_energy_eV": {"HSE06": 0.65, "DD-r²SCAN": 1.45, "HISS": 1.65}, "phonon_energy_meV": {"HSE06": 23, "DD-r²SCAN": 26, "HISS": 23}, "Huang_Rhys_factor": {"HSE06": 21.0, "DD-r²SCAN": 49.0, "HISS": 65.0}}], "electron_capture": {"reaction": "Zn_In(+1) + e⁻ → Zn_In(0)", "centre": "attractive", "energy_released_eV": {"HSE06": 2.88, "DD-r²SCAN": 3.4, "HISS": 3.35}, "barrier_rests_on_an_extended_curve_in": "DD-r²SCAN", "Marcus's_barrier_eV": {"HSE06": 2.22, "DD-r²SCAN": 1.11, "HISS": 0.68}, "emitted_light_eV": {"HSE06": 2.23, "DD-r²SCAN": 1.96, "HISS": 1.7}, "its_width_at_0_K_eV": {"HSE06": 0.39, "DD-r²SCAN": 0.47, "HISS": 0.36}, "doubts_on_the_cross_section": "In HSE06 the capture releases over three times its relaxation energy, where one vibration gives far too little, and other routes usually take over. The coupling along the line is very weak, as it is where symmetry forbids it, so other vibrations, or a band just past the edge, may carry the capture. An attractive centre often captures much faster through its hydrogen-like states.", "direct_multiphonon_cross_section_at_300_K_cm²": {"HSE06": "under 1e-24"}, "in_HSE06": {"coupling_eV_per_u½Å": 0.0004, "coupling_taken_at": "Zn_In(+1)", "Sommerfeld_factor_at_300_K": 6.9}}, "hole_capture": {"reaction": "Zn_In(0) + h⁺ → Zn_In(+1)", "centre": "neutral", "energy_released_eV": {"HSE06": 0.14, "DD-r²SCAN": 0.68, "HISS": 0.69}, "barrier_rests_on_an_extended_curve_in": "DD-r²SCAN and HISS", "barrier_on_the_curves_eV": {"HSE06": 0.08, "DD-r²SCAN": 0.01}, "Marcus's_barrier_eV": {"HSE06": 0.09, "DD-r²SCAN": 0.05, "HISS": 0.09}, "absorbed_light_that_frees_the_carrier_eV": {"HSE06": 0.79, "DD-r²SCAN": 2.13, "HISS": 2.34}, "doubts_on_the_cross_section": "The coupling along the line is very weak, as it is where symmetry forbids it, so other vibrations, or a band just past the edge, may carry the capture.", "direct_multiphonon_cross_section_at_300_K_cm²": {"HSE06": 5.7e-18}, "in_HSE06": {"coupling_eV_per_u½Å": 0.0021, "coupling_taken_at": "Zn_In(+1)", "Sommerfeld_factor_at_300_K": 1.0, "coefficient_at_300_K_cm³_per_s": 4.6e-11, "cross_section_cm²": {"150 K": 2.6e-18, "450 K": 8.3e-18}, "its_activation_energy_near_300_K_eV": 0.03}}, "agreement_between_methods": {"the_level_lies": {"in the gap's lower half": "HSE06, DD-r²SCAN and HISS"}, "the_lower_barrier_on_the_curves_is": {"the hole's": "HSE06, DD-r²SCAN and HISS"}, "the_electron's_capture_is": {"inverted": "HSE06, DD-r²SCAN and HISS"}, "the_hole's_capture_is": {"not inverted": "HSE06, DD-r²SCAN and HISS"}, "range_of_λ_among_the_hybrids_as_percent_of_its_mean": 77}, "atoms_in_HSE06": {"orbital_that_takes_the_carrier": "By Löwdin's projections at x = 0.5 and one k-point, which can make like atoms differ, it has 20% on O3 (mostly p), 19% on O4 (mostly p), 10% on O1 (mostly p) and 9% on O2 (mostly p), and 7% on the half of the atoms that is furthest from the defect.", "bonds_and_near_distances_that_change_most_Å_from_+1_to_0": ["Zn2–O8 2.229 → 2.384", "Zn3–O9 2.234 → 2.385", "O3–O4 3.21 → 3.09", "O4–Zn1 2.128 → 2.044", "O3–Zn1 2.125 → 2.043", "O5–Zn1 2.199 → 2.280", "Ga1–O7 2.188 → 2.120"], "columns": "atom | place at x = 0, in Å from the defect's middle | move to x = 1, in Å | moments at x = 0 and 1, in μB | Bader charges likewise", "nearest_atoms": ["Zn1 | 0.00 0.00 0.00 | 0.02 0.01 -0.04 | 0.05 0.11 | 1.41 1.45", "O1 | -1.55 0.97 0.89 | -0.01 -0.09 0.03 | 0.22 0.19 | -1.19 -1.20", "O2 | 0.06 -1.83 0.90 | -0.08 0.04 0.03 | 0.20 0.18 | -1.19 -1.20", "O3 | 1.61 -0.92 -1.03 | -0.02 0.06 0.04 | 0.51 0.18 | -1.00 -1.20", "O4 | 0.00 1.86 -1.03 | 0.05 -0.04 0.04 | 0.50 0.19 | -1.00 -1.20", "O5 | 1.67 0.96 1.06 | 0.05 0.03 0.06 | 0.02 -0.01 | -1.31 -1.33", "O7 | -0.06 -0.03 -3.40 | 0.00 0.00 -0.04 | 0.03 0.00 | -1.31 -1.33", "Zn2 | 1.63 -0.94 -3.10 | 0.00 0.03 0.10 | 0.05 0.01 | 1.38 1.36", "Zn3 | -0.01 1.90 -3.10 | 0.02 -0.01 0.10 | 0.05 0.01 | 1.38 1.36", "Ga1 | -0.04 -0.02 -5.59 | 0.00 0.00 0.03 | 0.00 0.00 | 1.99 1.99", "O8 | 1.58 -0.98 -5.33 | 0.00 0.00 -0.05 | 0.01 0.00 | -1.33 -1.34", "O9 | -0.06 1.87 -5.33 | 0.00 0.00 -0.05 | 0.01 0.00 | -1.33 -1.34"]}, "curves_in_HSE06": {"columns": "x | Q in u½Å | the cell's energy in eV above its own minimum, of Zn_In(+1) | of Zn_In(0). Brackets mark a point that the curve leaves out, as one charge's electrons are changing their state there or before it, and a dash one that wasn't obtained.", "points": ["-2.56 | -6.57 | 2.637 | 5.208", "-1.95 | -5.01 | 1.427 | 3.474", "-1.34 | -3.43 | 0.624 | 2.132", "-0.70 | -1.79 | 0.159 | 1.117", "0.00 | 0.00 | 0.000 | 0.389", "0.25 | 0.64 | 0.019 | 0.220", "0.50 | 1.28 | 0.071 | 0.098", "0.75 | 1.92 | 0.152 | 0.025", "1.00 | 2.57 | (0.251) | 0.000", "1.60 | 4.10 | (0.371) | 0.147", "2.20 | 5.64 | – | 0.615", "2.78 | 7.13 | – | 1.416", "3.37 | 8.66 | – | 2.616"]}, "host_crystal": {"primitive_cell_Å": ["6.6346 0.0248 0.0275", "-1.6479 2.8543 0.0000", "1.6985 0.9806 8.6074"], "supercell_matrix": [[-2, -3, 1], [0, 3, -1], [-1, -3, -1]], "nearest_image_Å": 13.2, "means_over_directions_in_r²SCAN": {"optical_permittivity": 4.05, "static_permittivity": 11.9, "mean_longitudinal_optical_phonon_meV": 70}, "masses_of_one_band_and_valley_in_HSE06": {"electron": {"density_of_states": 0.25, "harmonic_mean": 0.25}, "hole": {"density_of_states": 2.1, "harmonic_mean": 1.7}}}, "notes_on_the_results": {"notes_with_values_in_HSE06_unless_they_name_another_method": ["In DD-r²SCAN and HISS an atom ended over 0.25 Å from its start, so the values are for another structure than HSE06's.", "In HISS a curve has a hump between the minima, so the straight line is a poor path, and its barriers, phonon energies and cross-sections may be far off.", "In r²SCAN a carrier spread over the cell on relaxing, so there are no values."]}, "run_times": ["HSE06 relaxation and search for lower electronic states in our DFT code, 3 runs (168 atoms): 29 to 61 s each on one H200.", "HSE06 in our DFT code: both charges' relaxations, the points of both curves, and the searches for lower electronic states (168 atoms): 299 s on one H200.", "HSE06 relaxation of the perfect supercell, and band edges in the primitive cell, in our DFT code (168 atoms): 20 s on one H200.", "HSE06 electron–phonon couplings with the band edges in our DFT code (168 atoms): 211 s on one H200.", "DD-r²SCAN in our DFT code: both charges' relaxations, the points of both curves, and the searches for lower electronic states (168 atoms): 489 s on one H200.", "DD-r²SCAN relaxation of the perfect supercell, and band edges in the primitive cell, in our DFT code (168 atoms): 27 s on one H200.", "HISS in our DFT code: both charges' relaxations, the points of both curves, and the searches for lower electronic states (168 atoms): 598 s on one H200.", "HISS relaxation of the perfect supercell, and band edges in the primitive cell, in our DFT code (168 atoms): 41 s on one H200.", "r²SCAN in our DFT code: both charges' relaxations, the points of both curves, and the searches for lower electronic states (168 atoms): 900 s on 32 vCPUs (AMD EPYC).", "r²SCAN relaxation of the perfect supercell, and band edges in the primitive cell, in our DFT code (168 atoms): 18 s on 32 vCPUs (AMD EPYC)."]}